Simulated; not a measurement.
{"formula": "Y2GaGe", "space_group": "P2_1/m", "property": "electric field gradients and quadrupole couplings", "method": {"name": "r²SCAN", "program": "dft", "known_error": "In our tests on 74 crystals, none a known magnet or with a U, 83 quadrupole couplings lay typically 10% from the measured ones, but small ones can be far off, and in four salts with nearly degenerate d orbitals Fe's Mössbauer splittings were mostly 1.6 to 3 times too large."}, "notes": ["The gradients are for atoms at rest. Vzz is the tensor's principal value of largest size. A coupling is the size of eQVzz/h, for the isotope's tabulated quadrupole moment Q (Stone, IAEA, INDC(NDS)-0833, 2021). A site's number counts its element's sites in the structure's order.", "The gradients are those of the magnetic state, whose order, uneven filling of the orbitals or slight distortion can give a site a gradient or an asymmetry that the structure's symmetry forbids. Where it makes a site's atoms differ, the largest is given. An NQR line leaves out the hyperfine field of that order, which would split it."], "caution": "Some of these results are doubtful; see the notes after them.", "values": {"sites": {"Y1": {"Vzz_1e21_V_per_m2": 1.76, "asymmetry": 0.69}, "Y2": {"Vzz_1e21_V_per_m2": -1.93, "asymmetry": 0.7}, "Ga": {"Vzz_1e21_V_per_m2": -6.42, "asymmetry": 0.74, "Vzz_axis": "at 90° to its shortest bond (to Ge)", "isotope": "69Ga", "quadrupole_coupling_size_MHz": 26.5, "highest_NQR_line_MHz": 14.4}, "Ge": {"Vzz_1e21_V_per_m2": -4.92, "asymmetry": 0.21, "isotope": "73Ge", "quadrupole_coupling_size_MHz": 23.3, "highest_NQR_line_MHz": 3.87}}}, "structure": {"cell": {"a": 5.813, "b": 3.983, "c": 8.434, "beta": 107.99}, "sites": [["Y", "2e", 0.2079, 0.25, 0.428], ["Y", "2e", 0.7125, 0.25, 0.9314], ["Ga", "2e", 0.6323, 0.25, 0.2888], ["Ge", "2e", 0.136, 0.25, 0.7892]], "relaxed_in": "r²SCAN", "starting_structure": "a calculated one from the Open Quantum Materials Database"}, "ground_state": {"method": "r²SCAN", "program": "dft", "energy_above_hull_meV_per_atom": 0, "magnetic_order": "antiferromagnetic"}, "notes_on_the_results": {"notes": ["By Löwdin's projections, Ga's p orbital along the axis of Vzz holds 0.98 electrons, and the two across it 0.77 each on average. These counts move charge from anions to cations, so they compare only between sites with like neighbours, and to about 0.03 electron. In our tests such counts followed large changes of a gradient, but not always those of about 10%.", "At Y1, Y2 and Ge, a coarser mesh of k-points may change the gradient by up to a quarter, or by 0.04 × 10²¹ V/m² where it is small.", "The remaining notes are on the crystal's structure and ground state.", "Each spin is spread over several atoms or lies between them. The spin density's absolute value adds up to 0.62 μB per formula unit, and the moments within atomic spheres, without their signs, to 0.23. The state that counts as parallel spins has a net moment of 0.45 μB per formula unit. DFT often gives a metal weak moments that the real one lacks, so this one's may not be real."]}, "run_times": {"this_property": ["r²SCAN single point with electric field gradients (16 atoms, 486 k-points, spin-polarised): 6.8 min on 16 vCPUs (Intel Xeon).", "r²SCAN single point with electric field gradients (16 atoms, 264 k-points, spin-polarised): 4.2 min on 4 vCPUs (Intel Xeon).", "r²SCAN single point (16 atoms, 270 k-points, spin-polarised): 7.2 min on 4 vCPUs (Intel Xeon).", "Together these used 2.6 vCPU-hours."]}}